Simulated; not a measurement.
{"material": "amorphous Fe₅₆B₂₄Y₂₀", "nominal_atomic_percent": {"B": 24.0, "Fe": 56.0, "Y": 20.0}, "how_its_cells_were_made": "The learned potential PET-OMat-S 1.0 cooled 4 melts of about 100 atoms (starting temperature 3100 to 3400 K) at 84 to 93 K/ps, with its pressure corrected to DFT's, to 45% of their starting temperature, and then to 300 K in a few ps. VASP, in r²SCAN at one k-point, with collinear spin from a ferromagnetic start, then relaxed each glass's atoms and volume at 0 K. So fast a quench leaves more disorder than a real glass has, and the composition may really crystallise or unmix.", "cell": "Number 1 of 4. One cell's values scatter about the glass's.", "atoms_in_the_cell": {"B": 24, "Fe": 56, "Y": 20}, "structure": {"method": "A learned potential's quench, relaxed in r²SCAN by VASP.", "cubic_cell_side_angstrom": 11.229, "positions_angstrom": {"B": [[3.79, 0.11, 7.41], [0.82, 0.26, 5.85], [6.76, 5.43, 6.84], [0.74, 8.58, 2.62], [10.44, 10.51, 6.3], [10.46, 3.48, 1.21], [3.49, 7.76, 5.85], [1.01, 5.76, 5.34], [0.19, 8.97, 0.96], [6.54, 0.84, 2.86], [10.52, 6.1, 10.89], [2.46, 9.09, 5.34], [9.83, 4.21, 10.93], [8.9, 1.9, 6.78], [5.96, 2.53, 6.76], [10.47, 0.14, 3.04], [5.09, 5.79, 7.13], [9.71, 6.85, 9.55], [5.0, 8.63, 8.24], [8.97, 0.22, 6.27], [10.35, 5.15, 1.1], [7.77, 9.31, 3.19], [6.38, 10.34, 2.72], [0.25, 1.54, 8.97]], "Fe": [[10.53, 5.05, 9.04], [0.36, 1.68, 1.48], [5.43, 4.21, 5.87], [7.54, 3.49, 7.36], [1.98, 0.79, 7.88], [9.26, 4.91, 2.96], [7.08, 0.84, 6.87], [4.48, 9.73, 1.85], [9.19, 9.87, 4.68], [3.6, 4.28, 2.12], [2.31, 9.0, 1.06], [8.44, 0.08, 2.83], [0.83, 3.35, 8.38], [5.98, 8.17, 3.02], [9.97, 11.02, 0.91], [4.61, 1.4, 6.02], [5.76, 0.44, 1.04], [11.07, 6.97, 1.57], [6.68, 7.53, 7.31], [0.96, 9.8, 7.16], [5.38, 2.49, 2.44], [1.18, 0.9, 3.78], [4.6, 9.27, 4.71], [1.29, 5.47, 7.44], [10.71, 2.26, 10.66], [10.0, 2.34, 3.03], [5.4, 10.28, 6.84], [7.23, 8.32, 5.07], [2.13, 2.01, 9.95], [1.49, 7.52, 6.23], [7.87, 5.92, 5.24], [8.26, 8.18, 9.14], [0.83, 10.58, 2.06], [11.01, 7.12, 4.01], [6.05, 7.47, 9.56], [10.84, 1.23, 7.15], [7.92, 3.86, 9.74], [3.25, 5.6, 5.87], [8.35, 5.76, 8.22], [0.45, 9.61, 4.58], [6.59, 9.83, 8.82], [2.65, 9.97, 3.37], [3.77, 7.01, 7.92], [9.62, 2.8, 8.57], [6.09, 5.19, 8.85], [8.61, 7.27, 3.29], [9.96, 8.43, 10.9], [4.04, 3.11, 4.21], [7.93, 9.73, 6.89], [10.28, 0.99, 4.9], [3.26, 9.3, 7.28], [6.84, 10.82, 4.75], [9.88, 9.17, 2.47], [5.28, 6.88, 5.38], [4.7, 0.39, 3.79], [2.79, 11.09, 5.53]], "Y": [[3.7, 3.75, 8.12], [2.81, 7.09, 3.38], [6.06, 5.24, 3.14], [5.87, 1.41, 9.2], [4.26, 7.02, 0.32], [7.35, 9.45, 0.46], [10.1, 4.26, 6.0], [8.11, 2.26, 0.89], [3.97, 10.16, 10.05], [1.44, 4.54, 11.04], [0.9, 10.77, 10.4], [3.09, 1.25, 1.48], [0.87, 4.33, 3.07], [1.74, 2.77, 5.79], [9.94, 7.73, 6.75], [7.5, 2.52, 4.51], [1.09, 7.61, 9.46], [8.0, 6.14, 0.27], [5.1, 3.76, 11.2], [9.27, 11.02, 9.0]]}}, "density": {"method": "The volume that VASP's r²SCAN gave after the learned potential's quench.", "known_error": "Against 31 measured amorphous metals it was 3% high on average, and its root-mean-square error in a change was 9%.", "g_per_cm3": 6.06}}